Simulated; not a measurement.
{"formula": "Li3YTe3", "space_group": "R-3", "property": "refractive index and optical absorption", "method": {"name": "r²SCAN+rVV10 by independent particles, moved to HSE06's gap, without excitons, local fields, phonons or spin–orbit coupling", "program": "dft", "known_error": "In our tests on 54 crystals with direct gaps over 1.2 eV, it missed the refractive index measured below the gap by 3% on average, while Abbe numbers were about a quarter too high, and absorption near the edge was often only half the measured."}, "notes": ["If p, d or f levels of Te form a band edge, spin–orbit coupling mixes them, which can brighten a weak or forbidden transition, though not one that parity forbids, and can shrink the spread between polarisations.", "The onsets share the error of HSE06's gap. In our tests on 150 semiconductors to which it gave 1 to 4 eV, HSE06 missed the measured gap by 0.3 eV on average, and was up to about 1 eV too narrow in ionic ones.", "Coordinates of k are in the reciprocal axes of the conventional cell.", "The remaining notes are on the crystal's structure and ground state.", "The gap in r²SCAN+rVV10 is typically 20 to 30% too narrow, by our tests.", "With spin–orbit coupling a gap in r²SCAN+rVV10 is usually too narrow, so it needn't be nearer the real one than the gap without."], "caution": "Some of these results are doubtful; see the notes after them.", "structure": {"cell": {"a": 7.836, "c": 21.623}, "sites": [["Li", "18f", 0.007, 0.3145, 0.1218], ["Y", "6c", 0, 0, 0.3344], ["Te", "18f", 0.0039, 0.3559, 0.9187]], "relaxed_in": "r²SCAN+rVV10", "starting_structure": "a calculated one from the Alexandria database"}, "values": {"refractive_index_at_long_wavelengths": 2.45, "electronic_permittivity": 6.0, "refractive_index_at_589_nm": 2.68, "refractive_index_at_589_nm_by_polarisation": {"across c": 2.67, "along c": 2.7}, "birefringence_at_long_wavelengths": 0.016, "birefringence_at_589_nm": 0.031, "abbe_number": null, "onset_of_direct_absorption_at_1_per_μm_eV": 2.98, "onset_above_band_gap_eV": 0.47, "onset_of_direct_absorption_at_10_per_μm_eV": 3.21, "direct_absorption_at_589_nm_per_μm": 0, "efficiency_of_an_ideal_solar_cell_0.5_μm_thick_by_direct_absorption_percent": 3.9}, "ground_state": {"method": "r²SCAN+rVV10", "program": "dft", "energy_above_hull_meV_per_atom": 33, "magnetic_order": "none"}, "notes_on_the_results": {"notes": ["Every transition is moved up by 0.42 eV, which makes the least direct gap 2.98 eV, as in HSE06. The band gap in HSE06 is 2.51 eV, and without phonons nothing is absorbed between the two.", "The transition across r²SCAN+rVV10's least direct gap, at a point near k = (0.3, 0.07, 0.19), is weak: its Kane energy 2|p|²/m is 0.42 eV, as a mean over polarisations (0.01 across c and 1.2 along c). The first transition at that point whose mean Kane energy is 1 eV or more lies 0.36 eV higher.", "Some polarisation reaches 1 per μm at 2.98 eV, and at 3.11 eV all of them do, a spread of 0.13 eV. By axis, it is first reached at 3.11 eV across c and 2.98 eV along c.", "Up to 10 eV, the mean ε₂, smoothed by 0.1 eV, has peaks of 8.5 at 3.6 eV and 8.8 at 6.2 eV.", "The mean index rises by 0.2274 from 656 to 486 nm, for an Abbe number of 7.4, which doesn't count, since with phonons the crystal would absorb some of that light across its indirect gap.", "Sunlight (AM1.5G) offers 6.1 mA/cm² above the band gap of 2.51 eV, of which a film 500 nm thick on a mirror, with no reflection at its front, absorbs 1.9 by direct transitions. With only the radiative loss of a perfect absorber with that gap, a film's efficiency would be 3.9%. With so indirect a gap a real film also absorbs with a phonon's help, as silicon does, and could be far more efficient.", "Spin–orbit coupling, which is left out, narrows the least direct gap by 0.18 eV, and may move the onsets by as much."]}, "run_times": {"this_property": ["HSE06 single point with band energies (14 atoms, 3×3×3 k-mesh, bands at 4 k-points): 29 s on 16 vCPUs (Intel Xeon).", "r²SCAN+rVV10 single point with independent-particle optics (14 atoms, 4×4×4 k-mesh, 147 bands, k·p interpolation between the k-points): 2.6 min on 4 vCPUs (Intel Xeon).", "r²SCAN+rVV10 single point with independent-particle optics (14 atoms, 4×4×4 k-mesh, 1 k-point for the optics, 40 empty bands): 65 s on 4 vCPUs (Intel Xeon).", "Together these used 22 vCPU-minutes."]}}